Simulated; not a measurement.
{"formula": "Li2Sc2Pd2PbSn", "space_group": "P-4m2", "property": "relaxed structure and formation energy", "method": {"name": "r²SCAN", "program": "dft", "known_error": "On alloys and other crystals with few anions or none in our tests, it missed measured formation enthalpies by 0.05 eV per atom and volumes by 1.5% on average. Its competing phases and elements may have used any of our builds. Put on one zero, their energies agreed within 0.13 meV per atom in nine of ten, but about one magnetic run in fifty ended in another state."}, "notes": ["A learned potential took the relaxation's first steps, and DFT finished it. No distortion of lower symmetry was looked for, except any that an order of spins or orbitals brings, so the crystal may be unstable against one.", "The values with spin–orbit coupling rest on a further run, with no atom moved. All the others leave it out.", "The hull is built from a list of measured and predicted phases of these elements, in the same method. Most of those were relaxed by a learned potential and then loosely by DFT, which in a few left the potential's cell as it was.", "In our tests the cohesive energies of 22 transition metals missed by 0.4 eV per atom on average, and a compound carries its elements' errors in proportion.", "Without spin–orbit coupling, which lowers free atoms of Tl, Pb, Bi and Po, the cohesive energy is too high.", "A label such as Sc1 counts that element's sites, in the structure's order.", "Our list of phases has no other structure of this formula, so none was compared.", "Without spin–orbit coupling, the gap in r²SCAN of a compound of Pb, Bi or Po can be far wider than the real one, as it is in PbTe and Bi₂Te₃."], "caution": "Some of these results are doubtful; see the notes after them.", "values": {"formation_energy_eV_per_atom": -0.75, "energy_above_hull_meV_per_atom": 0, "cohesive_energy_eV_per_atom": 3.94, "band_gap_eV": 0.42, "gap_is_direct": false, "least_direct_gap_eV": 0.54, "density_g_per_cm3": 7.62, "volume_Å3_per_atom": 17.5, "magnetic_order": "none", "formation_energy_with_spin_orbit_eV_per_atom": -0.748, "band_gap_with_spin_orbit_eV": 0.42, "least_direct_gap_with_spin_orbit_eV": 0.51, "dimensions_of_bonding": 3, "is_polar": false, "nearest_neighbours_Å": {"Pd–Sn": 2.79, "Sc–Pd": 2.79, "Li–Sc": 2.81, "Li–Pb": 2.85}, "neighbours": {"Li": "4 Sc (2 at 2.81 and 2 at 2.85 Å), 2 Sn at 2.81 Å, 2 Pb at 2.85 Å and 5 Pd (1 at 3.17 and 4 at 3.27 Å)", "Sc1": "4 Li at 2.85 Å, 4 Pd at 2.87 Å, 4 Pb at 3.27 Å and 2 Sn at 3.27 Å", "Sc2": "4 Pd at 2.79 Å, 4 Li at 2.81 Å, 4 Sn at 3.27 Å and 2 Pb at 3.27 Å", "Pd": "4 Sc (2 at 2.79 and 2 at 2.87 Å), 2 Sn at 2.79 Å, 2 Pb at 2.87 Å and 5 Li (1 at 3.17 and 4 at 3.27 Å)", "Pb": "4 Li at 2.85 Å, 4 Pd at 2.87 Å and 6 Sc at 3.27 Å", "Sn": "4 Pd at 2.79 Å, 4 Li at 2.81 Å and 6 Sc at 3.27 Å"}, "lowest_mixture_of_other_formulas": [{"formula": "LiScPdSn", "space_group": "F-43m", "share_of_atoms": 0.5, "formation_energy_eV_per_atom": -0.831, "structure_is_from": "our own calculations"}, {"formula": "Sc2Pd2Pb", "space_group": "P4/mbm", "share_of_atoms": 0.312, "formation_energy_eV_per_atom": -0.809, "structure_is_by_analogy": true}, {"formula": "Li13Pb5", "space_group": "P-3m1", "share_of_atoms": 0.141, "formation_energy_eV_per_atom": -0.393, "structure_is_by_analogy": true}, {"formula": "LiPb", "space_group": "Pm-3m", "share_of_atoms": 0.047, "formation_energy_eV_per_atom": -0.319, "structure_is_from": "the Materials Project"}], "energy_above_that_mixture_meV_per_atom": -11}, "structure": {"cell": {"a": 4.625, "c": 6.546}, "sites": [["Li", "2g", 0, 0.5, 0.255], ["Sc", "1a", 0, 0, 0], ["Sc", "1c", 0.5, 0.5, 0.5], ["Pd", "2g", 0, 0.5, 0.7398], ["Pb", "1b", 0.5, 0.5, 0], ["Sn", "1d", 0, 0, 0.5]], "relaxed_in": "r²SCAN", "before_relaxation": {"source": "a calculated one from the Open Quantum Materials Database", "space_group": "P-4m2", "cell": {"a": 4.651, "c": 6.582}, "sites": [["Li", "2g", 0, 0.5, 0.2526], ["Sc", "1a", 0, 0, 0], ["Sc", "1c", 0.5, 0.5, 0.5], ["Pd", "2g", 0, 0.5, 0.7407], ["Pb", "1b", 0.5, 0.5, 0], ["Sn", "1d", 0, 0, 0.5]]}}, "notes_on_the_results": {"notes": ["With a gap as narrow as this crystal's, r²SCAN can put the wrong valley lowest, as it does in Ge.", "The formation energy is relative to bcc Li, hcp Sc (ferromagnetic in r²SCAN, unlike the real metal; the moments lower that metal by about 40 meV per Sc atom), fcc Pd (ferromagnetic in r²SCAN, unlike the real metal; the moments lower that metal by about 10 meV per Pd atom), fcc Pb and grey Sn.", "No moments survive from a start with parallel spins.", "The band gap is indirect, from a point near k = (0.21, 0, 0) to Γ. At their nearest, the two edges' k-points lie 0.28 Å⁻¹ apart. The least direct gap lies at Γ. Here k is in the reciprocal axes of the conventional cell.", "Spin–orbit coupling changes the gap by at most a third, and on average narrows the direct gaps by under a third of the least one, so the bands are taken not to be inverted by it."]}, "run_times": {"relaxation_and_ground_state": ["The learned potential PET-MAD, first guess at the structure, which DFT may not use (8 atoms): 10 s on 4 vCPUs (AMD EPYC).", "r²SCAN single point, 3 runs (8 atoms): from 8 s (96 k-points) to 14 s (256 k-points) on 4 vCPUs (Intel Xeon), summing to 36 s.", "r²SCAN relaxation (8 atoms, 150 k-points, 4 steps): 38 s on 4 vCPUs (Intel Xeon).", "r²SCAN single point with band energies, 3 runs (8 atoms, 150 k-points): from 12 s (bands at 11 k-points) to 21 s (bands at 90 k-points) on 4 vCPUs (Intel Xeon), summing to 49 s.", "r²SCAN+SOC single point with band energies (8 atoms, 96 k-points, bands at 13 k-points): 25 s on 4 vCPUs (Intel Xeon).", "r²SCAN+SOC single point with band energies (8 atoms, 96 k-points, with a search for the band edges over many further k-points): 11 s on 16 vCPUs (Intel Xeon).", "Together these used 13 vCPU-minutes."]}}